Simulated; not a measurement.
{"material": "amorphous SiO₂/largely crystalline HfO₂ with an oxide layer of 75% Pm and 25% Pb", "family": "dipole layers between amorphous silica and largely crystalline hafnia", "design": {"dopant": "Pm", "codopant": "Pb", "share": 25}, "added_cations_1e14_per_cm2": {"Pb": 1.81, "Pm": 5.44}, "method": "Learned potentials made this structure. NEP89 quenched the two films, and PET-MAD relaxed them, and then, with every mass set to 25 u, melted the middle of the stack at 5000 K, held it at 3200 K for 4.5 ps, cooled it to 1400 K in 9 ps and then to 100 K, and relaxed it. r²SCAN in our DFT code at 500 eV (PAW, Γ point, dipole correction) then relaxed it for up to 12 steps, towards 0.12 eV/Å. Atoms tagged 0 stayed where the potentials put them, and those tagged 2 moved as one body. The undoped stacks' and crystalline oxides' values were calculated beforehand in our DFT code, with the same PAW files. A threshold shift is the vacuum step of a blank, which is the same stack with a layer of HfO₂, less this stack's. The learned potential is poor for open 4f shells, so it melted La in place of Pm, and only the DFT relaxation tells the two apart. There Pm is trivalent, with its 4f electrons held in the core, so their levels are left out of the gap.", "check_against_measurements": "This method missed its check: for six elements, differences between mean shifts were 0.32 V off, where 0.25 was allowed and predicting no change gives 0.44. That supports a large change's direction, and not its size. The other quantities are unchecked. No measured shift was compared for Pb. No measured shift was compared for Pm.", "limits": "There is no silicon channel, gate metal or fixed charge, and the layer was put at the interface by hand. The potentials have no explicit long-range electrostatics. PET-MAD's energies favour large dipoles more than r²SCAN's do, so it probably exaggerates differences between layers. The slab's free faces can set its gap. The melt's height is fixed by an assumed volume for each oxide, which the added thickness mostly repeats.", "note": "This is one small glass. Its step scatters from glass to glass by 0.6 to 1.2 V, depending on the layer, so only the mean of many is a prediction. A state's shares are as our DFT code divides it among the atoms, and another division would give other shares.", "caution": "Some of these results are doubtful; see the notes after them.", "zero_of_the_shifts": "The blank only adds HfO₂ to HfO₂, which should shift nothing, yet its vacuum step lies 0.26 ± 0.05 V from that of the stack with no layer, for an unknown cause. So the zero of these shifts is unsure by about that much, and those from the blank were mostly more negative than the measured ones.", "threshold_shift_of_all_cells_V": {"mean": -0.621, "standard_error": 0.069, "cells": 128, "mean_from_the_stack_with_no_layer": -0.356}, "r2SCAN": {"vacuum_step_hafnia_less_silica_eV": 0.297, "slab_gap_eV": 3.645, "highest_filled_state_shares": {"Si": 0.0, "O": 0.96, "Hf": 0.04, "Pm": 0.0, "Pb": 0.0}, "lowest_empty_state_shares": {"Si": 0.02, "O": 0.42, "Hf": 0.02, "Pm": 0.07, "Pb": 0.47}, "threshold_shift_V": -0.693, "largest_force_left_eV_per_angstrom": 0.138, "dopants": {"Pb": {"effective_coordination_number": 3.24, "oxygen_bond_angstrom": 2.342, "share_of_its_oxygens_on_Si": 0.88, "share_of_its_oxygens_on_Hf": 0.12}, "Pm": {"effective_coordination_number": 5.7, "oxygen_bond_angstrom": 2.384, "share_of_its_oxygens_on_Si": 0.62, "share_of_its_oxygens_on_Hf": 0.52}}, "Si_O_Si_bridges": 37, "oxygens_on_one_Si": 22, "O_O_bonds": 0}, "structure_from_the_learned_potentials": {"cell_angstrom": [10.5, 10.5, 30.0], "elements": "Si O O Si Si Si Si O O Si Si O Si O O O O O O Si O O Si O O O O Si O Si O Si O O O O O O Si O O O Si O Si O Si Si O Si O Si Si O O Si O O O O O O O Si O Si O O O O O O O O O O Hf O O O O O O Hf Hf O Hf Hf Hf Hf O Hf O O Hf Hf Hf O O O O O O Hf Hf O O O O O O O Hf O O Hf O O O O O Hf O Hf O O O O O O O Hf O Hf O Hf Hf O O O Hf O Hf Hf O Pm Pm O O O Pm O O Pm O O O O Pb Pm O Pb Pm", "tags": "1110011111001010100011011001101010001010101110000111001010011011011101011112112112111111121112112111212211211121221112212111221212211211211122111111111111111111111", "positions_angstrom": [[5.777, 8.073, 14.853], [4.537, 4.748, 10.314], [3.841, 6.223, 12.506], [3.596, 3.694, 6.41], [5.059, 10.08, 8.23], [8.699, 4.65, 11.625], [1.433, 6.426, 16.718], [8.658, 0.133, 11.723], [3.974, 3.42, 18.269], [3.64, 5.915, 10.949], [6.963, 6.134, 7.997], [6.933, 4.547, 8.288], [9.71, 9.631, 10.903], [4.485, 0.013, 5.019], [7.98, 6.115, 11.533], [4.47, 0.942, 7.534], [4.095, 9.305, 12.144], [0.477, 1.61, 7.677], [4.698, 9.013, 7.082], [1.615, 8.083, 6.869], [2.021, 1.279, 15.574], [10.351, 5.943, 9.091], [4.222, 6.594, 6.363], [8.031, 3.649, 10.504], [1.859, 9.663, 14.462], [10.227, 4.294, 7.019], [6.672, 10.283, 8.396], [4.723, 8.631, 10.852], [4.814, 2.006, 12.705], [5.058, 1.201, 6.016], [8.126, 0.878, 18.483], [3.952, 9.093, 5.618], [10.066, 10.483, 9.528], [4.401, 7.62, 5.082], [2.312, 8.982, 5.659], [0.42, 6.954, 6.796], [2.057, 5.73, 10.601], [8.428, 6.353, 7.295], [4.322, 3.336, 9.527], [5.656, 6.439, 7.105], [0.493, 9.183, 11.744], [4.059, 3.789, 7.957], [3.335, 2.372, 12.195], [3.337, 2.45, 10.507], [7.199, 3.248, 9.184], [4.502, 2.638, 5.566], [7.608, 0.792, 7.497], [0.862, 3.185, 7.494], [8.03, 2.126, 8.369], [7.547, 7.445, 10.693], [2.863, 3.792, 12.8], [0.812, 4.962, 9.942], [9.959, 5.845, 7.535], [2.048, 3.235, 6.394], [8.836, 8.334, 10.441], [10.395, 0.1, 7.93], [6.861, 7.002, 9.316], [1.39, 3.783, 8.92], [3.802, 5.15, 5.761], [4.561, 9.773, 9.702], [4.028, 7.325, 10.224], [8.996, 0.065, 7.068], [2.211, 1.268, 12.773], [1.495, 0.705, 14.149], [0.916, 9.347, 7.669], [6.169, 2.112, 16.152], [5.774, 2.584, 9.596], [6.327, 8.4, 11.27], [6.688, 1.162, 6.181], [10.324, 4.624, 11.195], [2.917, 7.122, 7.277], [8.673, 3.911, 13.029], [4.2, 2.625, 20.798], [9.661, 2.507, 19.912], [4.662, 1.469, 16.067], [6.885, 0.316, 24.981], [0.082, 4.232, 18.839], [1.596, 6.627, 15.107], [8.815, 6.093, 23.341], [6.518, 4.734, 19.112], [0.539, 10.314, 18.122], [10.079, 4.052, 22.599], [1.04, 2.762, 17.685], [2.007, 10.278, 19.43], [9.81, 8.646, 18.559], [6.263, 2.471, 17.771], [4.814, 1.732, 19.113], [7.842, 3.099, 19.123], [0.299, 2.426, 21.584], [5.412, 5.893, 23.85], [9.061, 7.374, 21.028], [5.686, 2.457, 22.197], [3.856, 10.472, 20.819], [3.725, 9.484, 23.809], [4.86, 8.707, 20.109], [10.426, 5.957, 21.947], [7.751, 7.671, 22.634], [3.431, 7.802, 21.261], [3.479, 5.453, 20.046], [3.27, 8.731, 18.705], [6.797, 4.894, 24.824], [8.585, 6.676, 18.016], [0.517, 7.594, 23.104], [5.645, 9.935, 23.79], [2.254, 7.018, 19.527], [6.603, 8.66, 21.126], [7.559, 2.759, 22.891], [6.435, 6.183, 22.064], [5.542, 7.085, 19.116], [0.586, 6.002, 19.859], [2.137, 2.556, 22.725], [9.388, 9.992, 20.371], [2.889, 0.628, 22.553], [6.21, 7.963, 23.961], [1.423, 3.644, 20.359], [7.538, 6.495, 19.692], [0.987, 8.601, 20.208], [6.53, 0.348, 22.173], [4.771, 4.18, 22.827], [5.716, 10.291, 18.911], [3.658, 6.624, 24.352], [2.994, 4.165, 21.59], [0.4, 5.217, 16.99], [7.218, 9.862, 17.248], [8.693, 9.35, 23.252], [10.037, 0.884, 22.696], [6.589, 6.702, 14.558], [9.05, 2.48, 24.93], [8.898, 3.53, 17.475], [1.986, 5.719, 22.318], [4.605, 1.37, 23.377], [7.485, 10.444, 20.258], [6.491, 3.38, 15.217], [8.327, 1.008, 23.811], [2.827, 6.186, 17.622], [10.358, 9.384, 22.035], [8.451, 4.135, 24.026], [6.603, 1.966, 20.335], [1.424, 0.823, 20.948], [8.81, 4.822, 20.005], [2.608, 7.751, 23.108], [1.604, 9.683, 22.857], [2.822, 2.618, 16.836], [4.717, 5.334, 18.312], [2.964, 4.096, 15.546], [9.868, 1.309, 16.73], [4.8, 4.862, 14.282], [3.193, 0.9, 18.186], [9.056, 9.368, 16.782], [7.289, 0.944, 15.903], [7.799, 5.373, 16.196], [7.751, 8.767, 18.943], [5.828, 8.656, 16.435], [6.325, 0.286, 12.519], [5.503, 5.452, 16.541], [10.44, 1.174, 14.163], [4.148, 7.955, 14.726], [6.388, 9.333, 14.052], [1.169, 4.438, 14.27], [2.234, 8.048, 12.97], [0.917, 7.7, 17.612], [9.999, 1.964, 12.077], [3.49, 9.621, 16.306]]}, "structure_after_r2SCAN": {"cell_angstrom": [10.5, 10.5, 30.0], "elements": "Si O O Si Si Si Si O O Si Si O Si O O O O O O Si O O Si O O O O Si O Si O Si O O O O O O Si O O O Si O Si O Si Si O Si O Si Si O O Si O O O O O O O Si O Si O O O O O O O O O O Hf O O O O O O Hf Hf O Hf Hf Hf Hf O Hf O O Hf Hf Hf O O O O O O Hf Hf O O O O O O O Hf O O Hf O O O O O Hf O Hf O O O O O O O Hf O Hf O Hf Hf O O O Hf O Hf Hf O Pm Pm O O O Pm O O Pm O O O O Pb Pm O Pb Pm", "tags": "1110011111001010100011011001101010001010101110000111001010011011011101011112112112111111121112112111212211211121221112212111221212211211211122111111111111111111111", "positions_angstrom": [[6.01, 8.478, 14.826], [4.542, 4.875, 10.346], [3.581, 6.486, 12.516], [3.596, 3.694, 6.41], [5.059, 10.08, 8.23], [8.716, 4.606, 11.633], [1.596, 6.917, 16.631], [8.643, 0.141, 11.659], [4.142, 3.921, 18.187], [3.56, 6.007, 10.974], [6.963, 6.134, 7.997], [6.933, 4.547, 8.288], [9.746, 9.637, 10.943], [4.485, 0.013, 5.019], [7.952, 6.058, 11.561], [4.47, 0.942, 7.534], [4.156, 9.372, 12.113], [0.477, 1.61, 7.677], [4.698, 9.013, 7.082], [1.615, 8.083, 6.869], [1.86, 2.138, 15.39], [10.327, 5.934, 9.09], [4.222, 6.594, 6.363], [8.064, 3.638, 10.479], [2.302, 10.218, 14.642], [10.227, 4.294, 7.019], [6.672, 10.283, 8.396], [4.719, 8.616, 10.843], [4.909, 1.866, 12.529], [5.058, 1.201, 6.016], [8.328, 1.43, 18.358], [3.952, 9.093, 5.618], [10.078, 10.43, 9.52], [4.401, 7.62, 5.082], [2.312, 8.982, 5.659], [0.42, 6.954, 6.796], [2.034, 5.725, 10.549], [8.428, 6.353, 7.295], [4.337, 3.453, 9.553], [5.656, 6.439, 7.105], [0.545, 9.292, 11.823], [4.059, 3.789, 7.957], [3.5, 2.51, 12.193], [3.327, 2.614, 10.52], [7.205, 3.256, 9.184], [4.502, 2.638, 5.566], [7.608, 0.792, 7.497], [0.862, 3.185, 7.494], [8.03, 2.126, 8.369], [7.581, 7.41, 10.723], [3.32, 3.961, 12.88], [0.793, 4.951, 9.928], [9.959, 5.845, 7.535], [2.048, 3.235, 6.394], [8.899, 8.284, 10.567], [10.395, 0.1, 7.93], [6.929, 7.02, 9.308], [1.39, 3.783, 8.92], [3.802, 5.15, 5.761], [4.606, 9.789, 9.714], [4.01, 7.358, 10.17], [8.996, 0.065, 7.068], [2.203, 1.601, 12.741], [1.593, 1.1, 14.182], [0.916, 9.347, 7.669], [6.228, 2.599, 16.007], [5.765, 2.648, 9.612], [6.319, 8.336, 11.281], [6.688, 1.162, 6.181], [10.333, 4.61, 11.189], [2.917, 7.122, 7.277], [8.731, 3.818, 13.003], [4.382, 3.193, 20.714], [9.806, 3.06, 19.831], [4.747, 1.875, 15.902], [7.089, 0.894, 24.866], [0.248, 4.765, 18.752], [1.745, 7.124, 15.027], [9.019, 6.67, 23.225], [6.808, 5.302, 18.649], [0.698, 10.876, 17.998], [10.283, 4.63, 22.484], [1.198, 3.23, 17.703], [2.16, 10.827, 19.294], [9.993, 9.191, 18.411], [6.359, 2.884, 17.646], [4.952, 2.214, 19.056], [8.017, 3.574, 18.933], [0.487, 2.994, 21.47], [5.617, 6.47, 23.735], [9.243, 7.913, 20.902], [5.888, 3.04, 22.089], [4.059, 11.072, 20.643], [3.93, 10.061, 23.693], [5.058, 9.241, 19.983], [10.632, 6.528, 21.86], [7.956, 8.248, 22.519], [3.614, 8.389, 21.136], [3.657, 6.014, 19.963], [3.453, 9.27, 18.567], [7.001, 5.471, 24.709], [8.776, 7.236, 17.868], [0.721, 8.171, 22.989], [5.849, 10.512, 23.675], [2.409, 7.56, 19.428], [6.785, 9.238, 21.016], [7.763, 3.336, 22.776], [6.639, 6.746, 21.942], [5.731, 7.578, 19.074], [0.75, 6.549, 19.766], [2.341, 3.133, 22.61], [9.573, 10.566, 20.276], [3.093, 1.205, 22.438], [6.415, 8.54, 23.845], [1.602, 4.22, 20.269], [7.75, 7.042, 19.542], [1.172, 9.168, 20.08], [6.734, 0.926, 22.058], [4.975, 4.757, 22.712], [5.903, 10.804, 18.774], [3.863, 7.201, 24.237], [3.184, 4.724, 21.507], [0.609, 5.686, 16.924], [7.429, 10.459, 17.109], [8.898, 9.927, 23.136], [10.242, 1.462, 22.58], [6.865, 7.124, 14.558], [9.254, 3.057, 24.815], [9.067, 3.982, 17.285], [2.19, 6.296, 22.203], [4.81, 1.947, 23.262], [7.682, 10.991, 20.146], [6.415, 3.974, 15.196], [8.531, 1.586, 23.696], [2.982, 6.713, 17.558], [10.563, 9.966, 21.923], [8.655, 4.713, 23.91], [6.763, 2.526, 20.207], [1.625, 1.393, 20.823], [8.94, 5.338, 19.835], [2.813, 8.329, 22.993], [1.808, 10.26, 22.741], [2.932, 3.13, 16.782], [4.854, 5.848, 18.253], [3.132, 4.672, 15.546], [10.054, 1.836, 16.612], [4.872, 5.578, 14.368], [3.368, 1.386, 18.007], [9.249, 9.959, 16.654], [7.432, 1.515, 15.763], [7.76, 5.81, 16.311], [7.951, 9.327, 18.823], [6.04, 9.151, 16.379], [6.34, 0.255, 12.179], [5.504, 6.152, 16.467], [10.472, 1.141, 14.155], [4.401, 8.22, 14.697], [6.568, 9.727, 13.997], [1.51, 4.77, 14.067], [2.334, 8.47, 13.18], [1.07, 8.203, 17.508], [10.008, 1.955, 12.097], [3.901, 10.095, 16.331]]}, "notes_on_the_results": {"known_limit": "Where our DFT code holds a lanthanide's 4f shell in the core, it uses pslibrary's PAW files with an added f projector. That projector was set by agreement with VASP, so a repeat in VASP isn't wholly independent. "}, "run_times": ["melt and quench of 2 cells with the learned potential PET-MAD, 64 runs (163 atoms): 2,333 to 4,987 s each on 4 vCPUs (AMD EPYC, Intel Xeon).", "r²SCAN relaxation in our DFT code, 128 runs (163 atoms): 156 to 1,598 s each on 16 vCPUs (AMD EPYC, Intel Xeon).", "HSE06 single point in our DFT code, 4 runs (163 atoms): 1,265 to 1,348 s each on 16 vCPUs (AMD EPYC, Intel Xeon)."]}